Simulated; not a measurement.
{"formula": "Li3GaSiO5", "space_group": "Pna2_1", "property": "electronic permittivity and Born charges", "method": {"name": "HSE06 perturbation theory, with the ions held, on the structure from r²SCAN", "program": "dft", "known_error": "In our tests of HSE06 on 19 crystals without moments, the electronic permittivity was typically 2% from the measured one, and at worst 35% too low."}, "notes": ["The indices and the reflectance, at normal incidence, hold well below the gap and above the vibrations, and the polarisability is by Clausius and Mossotti's relation. A single permittivity is a mean over directions, and the single index and the reflectance follow from the mean electronic permittivity. The principal indices are listed lowest first, and the birefringence is their spread.", "Tensors have x along a and y in the plane of a and b, and a Born tensor is that of the atom at its site's listed position, with a row for each direction of the field. An element's sites are numbered in the structure's order.", "The structure's stability wasn't tested in HSE06.", "The remaining notes are on the crystal's structure and ground state.", "The gap in r²SCAN is typically 20 to 30% too narrow, by our tests."], "values": {"electronic_permittivity": 2.69, "refractive_index": 1.64, "principal_refractive_indices": [1.628, 1.641, 1.655], "birefringence": 0.027, "reflectance_below_the_gap": 0.059, "electronic_polarisability_Å3_per_formula_unit": 8.72, "electronic_permittivity_tensor": [[2.69, 0, 0], [0, 2.65, 0], [0, 0, 2.74]], "born_charges_e": [{"site": "Li1", "mean": 1.05, "tensor": [[1.06, 0.03, 0.02], [-0.07, 1.06, -0.03], [-0.02, 0.02, 1.03]]}, {"site": "Li2", "mean": 1.04, "tensor": [[0.99, 0.06, -0.02], [-0.03, 1.12, -0.01], [0.04, 0, 1.03]]}, {"site": "Li3", "mean": 1.03, "tensor": [[1.04, -0.08, -0.03], [0.02, 0.98, 0.03], [0.03, -0.03, 1.06]]}, {"site": "Ga", "mean": 2.69, "tensor": [[2.8, -0.18, 0.02], [0.21, 2.48, 0.16], [-0.08, -0.12, 2.79]]}, {"site": "Si", "mean": 2.94, "tensor": [[2.75, 0, 0.12], [-0.02, 2.92, -0.28], [-0.13, 0.27, 3.14]]}, {"site": "O1", "mean": -1.69, "tensor": [[-2.04, -0.08, 0.19], [0.02, -1.49, -0.03], [0.14, 0.05, -1.54]]}, {"site": "O2", "mean": -1.78, "tensor": [[-2.2, -0.27, 0.05], [-0.33, -1.66, -0.06], [0.02, -0.05, -1.49]]}, {"site": "O3", "mean": -1.8, "tensor": [[-1.35, 0.14, -0.17], [0.21, -1.64, 0.36], [-0.15, 0.27, -2.41]]}, {"site": "O4", "mean": -1.69, "tensor": [[-1.58, 0.23, -0.07], [0.32, -1.97, 0.2], [-0.09, 0.11, -1.53]]}, {"site": "O5", "mean": -1.78, "tensor": [[-1.47, -0.26, -0.14], [-0.34, -1.79, -0.31], [-0.22, -0.43, -2.09]]}]}, "structure": {"cell": {"a": 5.376, "b": 15.544, "c": 4.846}, "sites": [["Li", "4a", 0.1647, 0.0053, 0], ["Li", "4a", 0.167, 0.593, 0.0032], ["Li", "4a", 0.1776, 0.1952, 0.0035], ["Ga", "4a", 0.1684, 0.8009, 0.0049], ["Si", "4a", 0.1665, 0.4024, 0.9997], ["O", "4a", 0.119, 0.6015, 0.4017], ["O", "4a", 0.1597, 0.2034, 0.4076], ["O", "4a", 0.1821, 0.3949, 0.3427], ["O", "4a", 0.1838, 0.9859, 0.3994], ["O", "4a", 0.1867, 0.8132, 0.3876]], "relaxed_in": "r²SCAN", "starting_structure": "a calculated one from the Materials Project"}, "ground_state": {"method": "r²SCAN", "program": "dft", "energy_above_hull_meV_per_atom": 0, "magnetic_order": "none"}, "run_times": {"this_property": ["HSE06 single point (40 atoms, 9 k-points): 19 s on 16 vCPUs (AMD EPYC).", "HSE06 DFPT permittivity and Born charges with their ground state (40 atoms, 9 k-points, further k-points of its own for the field's response): 86 s on 16 vCPUs (AMD EPYC).", "Together these used 28 vCPU-minutes."]}}